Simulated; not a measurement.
{"formula": "Pb3O4", "space_group": "P4_2/mbc", "property": "relaxed structure and ground state", "method": {"name": "PBE", "program": "VASP 6.6.1", "in_general": "The crystal is relaxed with density functional theory in VASP, a plane-wave PAW code, using PBE, a GGA functional, with spin. DFT starts from a learned potential's guess (PET-MAD or PET-OMat) where that lies near the starting structure, and from the starting structure too where the guess goes far. A few collinear magnetic orders are tried wherever a moment survives, and the relaxation keeps the starting symmetry unless such an order lowers it. All this is at 0 K, for perfectly ordered crystals, without zero-point energy, spin–orbit coupling, a Hubbard U or long-range dispersion forces. VASP gives the energies, forces and stresses, and our own optimiser moves the atoms and the cell, with the stress corrected for the finite cutoff.", "caveats": ["Spin–orbit coupling, which is left out, may narrow or close this gap. In our tests on 186 insulators with lead, pooled over methods from PBE and r²SCAN to hybrids and G₀W₀, it took 0.3 eV off the gap in the median, and up to 1.4."]}, "structure": {"cell": {"a": 9.049, "c": 6.784}, "sites": [["Pb", "4d", 0, 0.5, 0.25], ["Pb", "8h", 0.1462, 0.1673, 0], ["O", "8g", 0.3292, 0.8292, 0.25], ["O", "8h", 0.094, 0.6337, 0]], "relaxed_in": "PBE", "starting_structure": "a measured one from the Crystallography Open Database", "before_relaxation": {"space_group": "P4_2/mbc", "cell": {"a": 8.811, "c": 6.563}, "sites": [["Pb", "4d", 0, 0.5, 0.25], ["Pb", "8h", 0.14, 0.163, 0], ["O", "8g", 0.329, 0.829, 0.25], ["O", "8h", 0.096, 0.637, 0]]}}, "values": {"volume_Å3_per_atom": 19.84, "density_g_per_cm3": 8.2, "formation_energy_eV_per_atom": -1.01, "band_gap_eV": 1.13, "least_direct_gap_eV": 1.19, "magnetic_order": "none"}, "measured": ["Measured at 293 K: a = 8.811 Å and c = 6.563 Å (Gavarri and Weigel, Journal of Solid State Chemistry, 1975; COD 9012124). The relaxed volume is 9.0% larger. In the measured cell, the relaxed fractional coordinates put every atom within 0.07 Å of its measured place."], "notes_on_the_results": {"notes": ["Relaxed Pb₃O₄: space group P4_2/mbc, 28 atoms in the primitive cell, 19.84 Å³ per atom, 8.20 g/cm³", "Neighbours: Pb1 has 6 O (2 at 2.19 and 4 at 2.25 Å) [PbO₆ octahedron, angles 82 to 99°]. Pb2 has 4 O (2 at 2.25, 1 at 2.37 and 1 at 2.82 Å) [PbO₄, all to one side, with angles of 70, 89, 98 and 148°]. O1 has 3 Pb (1 at 2.19 and 2 at 2.25 Å). O2 has 4 Pb (2 at 2.25, 1 at 2.37 and 1 at 2.82 Å). The shortest Pb–Pb distance is 3.39 Å.", "Formation energy: −1.010 eV per atom, from fcc Pb (space group Fm-3m) and O₂ molecules.", "Magnetism: no moments survive from a start with parallel spins.", "Band gap (PBE): 1.13 eV, indirect, from M to Γ. The least direct gap is 1.19 eV, at Γ. Spin–orbit coupling, which is left out, may narrow or close this gap. In our tests on 186 insulators with lead, pooled over methods from PBE and r²SCAN to hybrids and G₀W₀, it took 0.3 eV off the gap in the median, and up to 1.4."]}, "run_times": {"this_calculation": ["VASP, PBE single point, 2 runs (28 atoms): 1.8 min (8 k-points, spin-polarised, light settings) and 2.1 min (54 k-points) on 32 vCPUs (AMD EPYC).", "The learned potential PET-OMat, finite-difference Hessian to precondition DFT's relaxation (28 atoms): 14 s on 4 vCPUs (Intel Xeon).", "VASP, PBE relaxation (28 atoms, 8 k-points, 4 steps): 3.1 min on 32 vCPUs (AMD EPYC).", "VASP, PBE single point with band energies (28 atoms, 16 k-points, bands at 34 k-points): 4.3 min on 32 vCPUs (AMD EPYC).", "Together these used 6.1 vCPU-hours."]}}